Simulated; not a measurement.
{"step": "Si–H → bare Si + H in a nearby bond", "site": "a dangling bond on Si, backed by two Si and one Ge (a model of the Pb1 centre)", "place": "1.0 Å into the Si₀.₅Ge₀.₅ from interface 1, strained Si₀.₅Ge₀.₅(001) under SiO₂", "stack": "SiO₂ on strained Si₀.₅Ge₀.₅(001)", "series": ["H that leaves one passivated site, to end in a nearby bond (at H109, a dangling bond on Si, backed by two Si and one Ge (a model of the Pb1 centre)) in a stack of SiO₂ on strained Si₀.₅Ge₀.₅(001), by the charge", "the step X–H → bare X + H in a nearby bond (X is the site's own atom), at the dangling bonds in a stack of SiO₂ on strained Si₀.₅Ge₀.₅(001)", "X–H → bare X + H in a nearby bond (X is the site's own atom), at the dangling bond that H109 leaves in a stack of SiO₂ on Si(001) (model 3), and in stacks of the same bonding, by the channel's share of Ge"], "model": "The clean cell has 208 atoms and is 10.9 × 10.9 Å in the plane. It repeats 18 Å of Si₀.₅Ge₀.₅ and 12 Å of amorphous SiO₂, with no vacuum. In the plane the Si₀.₅Ge₀.₅ has r²SCAN's lattice constant of Si (a = 5.444 Å). The alloy is ordered, but its atoms that bond to the film's anions are all Si, and so are those that bear H. Its band edges are those of a 16-atom cell, which in r²SCAN lay within 0.06 eV (about 10% of the gap) of the mean of six random 64-atom ones. The film is one small, fully bonded network of about 2.2 g/cm³, which stands in for the glass. The channel's atoms with one, two and three bonds to O number 2, 5 and 2 at interface 1, and 2, 5 and 0 at interface 2. The cell has the bonds of a model of SiO₂ on Si(001). That is one of 48 networks that were annealed by switching bonds under a model of springs, with six H atoms on chosen sorts of site. The learned potential PET-MAD relaxed the lowest, and r²SCAN chose among eight for a low energy, a clean gap, a small field in the channel and a usual density. The cell was aged until 47 anneals and pushes with PET-MAD proposed nothing that r²SCAN put 0.01 eV lower. r²SCAN then relaxed its atoms and its period. A real interface has many local structures, and this is only one. The disorder of so small a cell leaves a built-in field of about 0.5 V/nm in the film, in HSE06, which shifts its levels with depth.", "method": "Plane-wave PAW DFT in our DFT code, with waves that fade out about a cutoff of 510 eV and end at 561, the one k-point (¼, ¼, ¼) and 0.01 eV of Gaussian smearing. A model of springs sketched routes for this step, with its possible partners and the sides from which they meet. A learned potential followed those, and proposed 4 routes. The meta-GGA r²SCAN took a single point at each one's top, and relaxed the ends of each, with all atoms free in a fixed lattice. It ran a climbing-image nudged elastic band of five inner images on 3 of them, and the one with about the lowest top is given, with a preference for the named bonds and for low ends. The screened hybrid HSE06 then relaxed that route's ends and band again. The values in the double range-separated hybrid HISS are single points on HSE06's structures. The values in the GGA RPBE are single points on r²SCAN's structures. The periodic images of each stage's fitted dipole are removed by this study's own model of layered dielectrics. Every functional's start, top and end were solved with a search for lower electronic states. This is one step at one site of one model, and another mechanism can be lower. The energies have no vibrations, tunnelling or temperature.", "known_errors": "Against 10 measured activation energies of H₂'s reaction with dangling bonds and of the H's loss, with zero-point terms, HSE06 was 0.35 eV off on average (16% of their size). That missed our marks, but beat predicting no change between like cases. The others' mean misses were: HISS 0.36 eV (17%), r²SCAN 0.39 eV (18%). At the Si and Ge of a channel, its barriers counted from H₂ in the gas were on average 0.33 eV too low (21%), and its energies to free an H atom 0.48 eV too high (18%). Some of the measured barriers count from H₂ dissolved in the oxide, which could move that first error by 0.1 eV (6%) either way. Those are all in Si, SiGe, SiC or SiO₂, and no other material's, passivant's or step's energy was checked. In 162 cases drawn at random, a wider search from another seed found a top over 0.1 eV lower in r²SCAN for 11, by up to 1.05 eV (65% of its barrier). In 124 cases, VASP's r²SCAN barrier on the same structures differed by 0.01 eV on average (0.9%).", "conventions": "The reaction energy is the end's less the start's. Each is this route's own local minimum, with the reactants or the products side by side, and their lowest form can lie well under it. Atoms keep their numbers in the clean stack, but for added ones and the site's own H, which follow those, and z runs across the layers. Each near atom is given in one periodic image, so a bond may cross the cell's edge. An IAO charge is an atom's charge in our DFT code's intrinsic atomic orbitals.", "bonds_in_HSE06": {"broken": ["Si94–Si101", "Si102–H209"], "formed": ["Si94–H209", "Si101–H209"]}, "barrier_eV": {"HSE06": 2.65, "HISS": 2.92, "r²SCAN": 2.57, "RPBE": 2.39}, "reverse_barrier_eV": {"HSE06": 0.67, "HISS": 0.77, "r²SCAN": 0.65, "RPBE": 0.57}, "reaction_energy_eV": {"HSE06": 1.98, "HISS": 2.15, "r²SCAN": 1.92, "RPBE": 1.82}, "agreement_of_the_functionals": {"spread_of_the_barrier": "0.53 eV, or 20% of HSE06's barrier", "all_give_the_reaction_energy_one_sign": true}, "paths": {"HSE06": {"distance_along_it_angstrom": [0.0, 0.85, 1.73, 2.6, 3.16, 3.44, 4.28], "uncorrected_energy_eV": [0.0, 0.24, 1.5, 2.65, 2.35, 2.2, 1.98], "lengths_angstrom": {"Si94–Si101": [2.34, 2.34, 2.38, 2.65, 2.97, 3.08, 3.07], "Si94–H209": [3.21, 2.82, 2.04, 1.57, 1.58, 1.59, 1.64], "Si101–H209": [3.85, 3.21, 2.44, 1.81, 1.58, 1.56, 1.58], "Si102–H209": [1.47, 1.47, 1.49, 2.01, 2.49, 2.71, 3.2]}}, "r²SCAN": {"distance_along_it_angstrom": [0.0, 0.7, 1.36, 2.02, 2.69, 3.49, 4.31], "uncorrected_energy_eV": [0.0, 0.14, 0.74, 1.85, 2.57, 2.13, 1.92], "lengths_angstrom": {"Si94–Si101": [2.34, 2.34, 2.36, 2.42, 2.67, 3.09, 3.08], "Si94–H209": [3.22, 2.95, 2.43, 1.85, 1.57, 1.59, 1.64], "Si101–H209": [3.85, 3.39, 2.77, 2.28, 1.79, 1.56, 1.58], "Si102–H209": [1.47, 1.47, 1.47, 1.55, 2.05, 2.72, 3.2]}}}, "hydrogen's_vibrations_in_r²SCAN": {"moving_atoms_with_all_others_held": ["H209"], "harmonic_modes_per_cm": {"start": [602, 653, 2257], "top": ["508i", 662, 1823], "end": [677, 868, 1950]}, "zero_point_energy_to_add_eV": {"barrier": {"H": -0.064, "D": -0.045}, "reverse_barrier": {"H": -0.063, "D": -0.044}, "reaction_energy": {"H": -0.001, "D": -0.001}}}, "rates": {"about": "Estimates as (kT/h) exp(−barrier/kT), with any zero-point term above, and with no entropy or tunnelling. They are for atoms that already lie as at that end, so the supply of a reactant isn't in them. A barrier under 0.15 eV has none, nor has a path with no top between its ends, or an end that is held or that lies over a dip. The isotope ratio is from the harmonic partition functions of the modes above. An error of 0.1 eV is a factor of 18 at 125 °C, and of 6 at 400 °C.", "forward at 125 °C": {"log10_per_second": {"HSE06": -19.8, "HISS": -23.2, "r²SCAN": -18.8, "RPBE": -16.5}, "spread_in_decades": 6.7, "rate_over_that_with_D_for_every_moving_H": 1.9}, "forward at 400 °C": {"log10_per_second": {"HSE06": -6.2, "HISS": -8.2, "r²SCAN": -5.6, "RPBE": -4.3}, "spread_in_decades": 3.9, "rate_over_that_with_D_for_every_moving_H": 1.6}, "reverse at 125 °C": {"log10_per_second": {"HSE06": 5.2, "HISS": 4.0, "r²SCAN": 5.5, "RPBE": 6.5}, "spread_in_decades": 2.5, "rate_over_that_with_D_for_every_moving_H": 1.8}, "reverse at 400 °C": {"log10_per_second": {"HSE06": 8.6, "HISS": 7.9, "r²SCAN": 8.8, "RPBE": 9.4}, "spread_in_decades": 1.5, "rate_over_that_with_D_for_every_moving_H": 1.6}}, "electrons_in_HSE06": {"gap of Si₀.₅Ge₀.₅, eV": 0.74, "start": {"iao_charges": {"H209": -0.06, "Si102": 0.01, "Si94": -0.1, "Si101": 1.1}}, "top": {"iao_charges": {"H209": 0.01, "Si102": -0.32, "Si94": 0.11, "Si101": 1.15}, "localised orbitals over the valence edge of Si₀.₅Ge₀.₅": [{"eV": -0.37, "spin": "both", "filling": 1.0, "largest_shares": {"Si102": 0.18, "Ge91": 0.04, "Si81": 0.04, "Ge86": 0.03}}]}, "end": {"iao_charges": {"H209": -0.17, "Si102": -0.32, "Si94": 0.2, "Si101": 1.3}, "localised orbitals over the valence edge of Si₀.₅Ge₀.₅": [{"eV": -0.58, "spin": "both", "filling": 1.0, "largest_shares": {"Si102": 0.21, "Si94": 0.04, "Si81": 0.03}}]}}, "ends_in_HSE06": {"start": [{"atom": "H209", "bonds_angstrom": {"Si102": 1.473}}, {"atom": "Si102", "bonds_angstrom": {"H209": 1.473, "Si97": 2.324, "Si94": 2.33, "Ge91": 2.363}, "bond_angles_degrees": [101.7, 108.2, 109.9, 111.6, 111.7, 113.2]}, {"atom": "Si94", "bonds_angstrom": {"Si102": 2.33, "Si101": 2.337, "Si85": 2.352, "Ge86": 2.372}, "bond_angles_degrees": [101.4, 103.8, 104.4, 111.2, 116.3, 117.8]}, {"atom": "Si101", "bonds_angstrom": {"O171": 1.631, "O144": 1.645, "Si94": 2.337, "Ge93": 2.408}, "bond_angles_degrees": [106.7, 107.7, 108.1, 108.7, 109.0, 116.4]}], "end": [{"atom": "H209", "bonds_angstrom": {"Si101": 1.577, "Si94": 1.636}, "bond_angles_degrees": [145.4]}, {"atom": "Si102", "bonds_angstrom": {"Si94": 2.295, "Si97": 2.34, "Ge91": 2.404}, "bond_angles_degrees": [91.3, 97.5, 98.1]}, {"atom": "Si94", "bonds_angstrom": {"H209": 1.636, "Si102": 2.295, "Ge86": 2.359, "Si85": 2.36}, "bond_angles_degrees": [89.7, 95.0, 108.0, 111.8, 121.1, 121.3]}, {"atom": "Si101", "bonds_angstrom": {"H209": 1.577, "O171": 1.604, "O144": 1.611, "Ge93": 2.388}, "bond_angles_degrees": [91.6, 99.2, 108.3, 112.7, 113.6, 125.9]}]}, "near_atoms_in_HSE06_angstrom": {"start": {"H209": [1.25, 1.41, 1.21], "Si94": [-0.01, 0.06, -1.41], "Si101": [-1.06, -1.43, 0.05], "Si102": [1.69, 1.01, -0.13], "O171": [-1.56, -0.58, 1.35], "O144": [0.03, -2.56, 0.54], "O152": [-0.83, 1.88, 2.07], "Si123": [-2.05, 0.8, 2.02], "Si97": [3.3, -0.59, 0.36], "Si85": [-1.36, 1.55, -2.62], "Ge86": [1.23, -1.36, -2.86], "O197": [2.83, -1.36, 1.7], "Si104": [1.05, -3.74, 0.0], "O107": [3.58, -1.73, -0.76], "Ge93": [-2.77, -2.61, -1.18], "Si125": [-0.36, 3.42, 2.31], "Ge91": [2.75, 2.78, -1.28], "Si138": [2.55, -1.35, 3.29], "O191": [1.22, 3.81, 2.12], "O108": [4.79, 0.06, 0.34], "Ge77": [-2.83, 0.19, -3.98], "Ge73": [2.69, 0.13, -4.1], "Si80": [-0.04, 2.81, -4.07], "O177": [3.19, 0.02, 3.83], "O174": [-2.45, -3.64, 2.38], "Si81": [4.1, 1.47, -2.71]}, "top, those over 0.1 Å from the start": {"H209": [0.0, 0.0, 0.0], "Si94": [0.24, 0.19, -1.54], "Si102": [1.58, 1.24, 0.12], "Si97": [3.16, -0.46, 0.36], "Ge86": [1.25, -1.45, -2.9], "O107": [3.49, -1.6, -0.78], "O108": [4.69, 0.15, 0.35]}, "end, those over 0.1 Å from the start": {"H209": [-0.86, -0.62, -0.91], "Si94": [0.32, 0.32, -1.52], "Si101": [-1.25, -1.65, 0.23], "Si102": [1.52, 1.19, 0.23], "Si97": [3.17, -0.46, 0.37], "O107": [3.48, -1.58, -0.79], "Ge93": [-2.86, -2.71, -1.18], "Ge91": [2.69, 2.69, -1.24], "O108": [4.69, 0.15, 0.34]}}, "other_routes_in_r²SCAN": ["Its top lies 0.08 eV over the given one's.", "Its top lies 0.13 eV over the given one's."], "run_times": ["r²SCAN relaxation in our DFT code (208 atoms): 57 s on 16 vCPUs (AMD EPYC).", "r²SCAN single point with a search for lower states in our DFT code, 4 runs (208 atoms): 113 to 336 s each on 16 vCPUs (AMD EPYC, Intel Xeon).", "sketches of the reaction's routes from a model of springs: 3 s on 2 vCPUs (AMD EPYC).", "searches for saddles and their ends with a learned potential, and not DFT (208 atoms): 58 s on one shared H100.", "r²SCAN single point in our DFT code, 4 runs (208 atoms): 46 to 54 s each on 16 vCPUs (Intel Xeon, Intel Xeon 6975P-C).", "r²SCAN relaxation of a reaction's end in our DFT code, 8 runs (208 atoms): 62 to 316 s each on 16 vCPUs (AMD EPYC, Intel Xeon, Intel Xeon 6975P-C).", "r²SCAN elastic band in our DFT code, 3 runs (208 atoms): 971 to 1,100 s each on 16 vCPUs (AMD EPYC, Intel Xeon).", "HSE06 relaxation in our DFT code (208 atoms): 292 s on 16 vCPUs (AMD EPYC).", "HSE06 single point with a search for lower states in our DFT code (208 atoms): 31 s on one H200.", "HSE06 relaxation of a reaction's end in our DFT code, 2 runs (208 atoms): 363 to 395 s each on 16 vCPUs (Intel Xeon).", "HSE06 elastic band in our DFT code (208 atoms): 1,687 s on 32 vCPUs (AMD EPYC).", "HSE06 single point with a search for lower states in our DFT code, 3 runs (208 atoms): 34 s each on one H100.", "HISS single point with a search for lower states in our DFT code, 4 runs (208 atoms): 47 to 64 s each on one H100.", "RPBE single point with a search for lower states in our DFT code, 4 runs (208 atoms): 84 to 173 s each on 16 vCPUs (AMD EPYC, Intel Xeon).", "r²SCAN displacements of hydrogen in our DFT code, 3 runs (208 atoms): 155 to 375 s each on 16 vCPUs (Intel Xeon)."]}